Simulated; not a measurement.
{"fragment": "SiI2CH2CHCH2", "formula": "SiC3H5I2", "face": "CoSi₂(111)", "about": "Part of a network of reactions for the thermal atomic layer deposition of CoSi2 on itself. The slab was cut from the crystal at rev-vdW-DF2's lattice (a = 5.349 Å), and is 10.7 Å thick, with its lowest 50% of atoms held and Si outermost. In rev-vdW-DF2 it had the lowest surface energy of 18 endings of 9 low-index faces that aren't polar, each in its smallest cell, at chemical potentials midway between those of the film's equilibria with its two neighbouring solids. In rev-vdW-DF2's tests of this slab with Cl, CO and an adatom, a finer k-mesh than the energies' moved an energy of adsorption by up to 0.02 eV (1.6%), a wider cell (where the site was the same) by 0.01 eV (1.2%), and more held layers by 0.09 eV (7.5%), where the percentages are of those energies' mean size.", "method": "Plane-wave PAW DFT. rev-vdW-DF2 made the structures and vibrations, from starts that learned potentials proposed, and r²SCAN+rVV10, optB88-vdW and RPBE are single points on those structures. optB88-vdW is close kin to rev-vdW-DF2, so their agreement shows little, and RPBE has no dispersion, so it binds large fragments too weakly. A star marks what is adsorbed. Each fragment is alone in its cell on a clean face, where a film that grows is crowded and rough. Energies are electronic, with no zero-point energy unless they say so. The slab is Co36Si72, with its lowest 54 atoms held, in a cell of 1.12 nm² by 27.5 Å, with a dipole correction. Its k-mesh is 2×2 shifted for structures and 3×3 shifted for energies, which are extrapolated from a Gaussian smearing of 0.2 eV. Each energy had a search for lower electronic states. rev-vdW-DF2's also tested for a magnet, and the other methods have spin only where it found one. Free molecules and solids were relaxed in rev-vdW-DF2 too, in cells and meshes of their own, and each method has one cutoff for them and the slab. Atoms count as bonded within 1.22 times the sum of their covalent radii plus 0.1 Å, and hollows of different stacking aren't told apart. Wavenumbers are with the slab held still, so by the reduced mass the stretch of a bond to one of its atoms is too low, by up to about half where that atom is much the lighter.", "search": "The learned potential PET-MAD relaxed 112 starts, which were made by docking it at random sites. It then tried 96 changes to the lowest. Another learned potential relaxed 144 more starts. DFT relaxed 5 of the proposed structures.", "known_errors": ["Against 9 binding energies of H, O and small molecules on Ru, Rh and Ir, derived from measurements, the mean absolute error was 0.33 eV (29% of the mean size) in rev-vdW-DF2, 0.49 (43%) in r²SCAN+rVV10, 0.33 (29%) in optB88-vdW and 0.29 (25%) in RPBE. In rev-vdW-DF2, all of them were too strong. RPBE's error is mostly that of NH₃ and two alkanes, which it binds too weakly or not at all. In rev-vdW-DF2, 7 differences between them of over 0.2 eV (0.61 on average) were 25% off, and 100% had the right sign. So rev-vdW-DF2 missed our pass mark (0.2 eV and 25%, with differences under 50% off and 85% right in sign). Trends between faces are barely tested. No measured case had a halogen, a precursor or a large ligand, or was on Mo or a compound.", "A random 75 early fragments were searched again, about three times as hard and from another seed. In rev-vdW-DF2 that found a state over 0.1 eV lower (3% of a mean formation energy) in 6 of them, by at most 0.8 eV. The larger ones among them had had about 50 to 65 starts on PET-MAD, where later ones have 112."], "first_starts_that_became_something_else_on_PET-MAD": {"SiICH2CHCH2* + I*": 22, "cyclo[CH(CH2)CH2SiI]* + I*": 3, "[I][Si]12([I])[CH2][CH]1[CH2]2*": 1, "cyclo[CH2CHCH2SiI]* + I*": 1, "others": 4}, "formation_energy_eV": {"reaction": "3 CH4(g) + SiH4(g) + 2 HI(g) → SiI2CH2CHCH2* + 6.5 H2(g)", "rev-vdW-DF2": -0.27, "r²SCAN+rVV10": -0.37, "optB88-vdW": -0.15, "RPBE": 1.85, "range": "2.22 eV, 336% of their mean size (0.22 eV without RPBE)", "signs": "differ, but only by RPBE's"}, "in_rev-vdW-DF2": {"bonded": "C to 1 Co and 1 Si (×2); Si to 1 Co and 2 Si", "bonds_to_the_slab_Å": {"C1–Co(s)": [2.08], "C1–Si(s)": [2.17], "C4–Co(s)": [2.15], "C4–Si(s)": [2.18], "Si9–Co(s)": [2.27], "Si9–Si(s)": [2.77, 2.84]}, "own_bonds_Å": {"C1–C4": 1.5, "C4–C6": 1.52, "C6–Si9": 1.92, "Si9–I10": 2.55, "Si9–I11": 2.55}, "bader_charge_e": -0.65, "bader_charges_e": {"C1": -0.41, "C4": -0.36, "C6": -0.62, "Si9": 1.42, "I10": -0.43, "I11": -0.47}, "work_function_eV": {"clean": 5.15, "with_it": 4.85}, "d_band_centre_of_the_bonded_atoms_when_clean_eV": -1.26, "largest_move_of_a_slab_atom_Å": 0.35, "wavenumbers_cm-1": "17 36 42 59 69 102 167 182 223 284 316 334 359 384 455 662 673 723 860 949 1009 1017 1100 1111 1166 1285 1366 1378 2881 2890 2922 2978 3017", "poses_and_their_eV_above_it_on_the_structures_mesh": [["C to 1 Co and 1 Si (×2); Si to 1 Co and 2 Si", 0.0], ["C to 1 Co and 1 Si; C to 1 Si; Si to 1 Co and 2 Si", 0.04], ["C to 1 Co and 1 Si; C to 1 Si; Si to 1 Co and 2 Si", 0.06], ["C to 1 Co and 1 Si; C to 1 Si; Si to 1 Co and 2 Si; I to 1 Si (×2)", 0.09]], "structure_Å": "C1 0.00 0.00 1.59; H2 0.47 0.86 2.10; H3 -1.01 -0.15 2.00; C4 0.93 -1.18 1.62; H5 1.93 -0.82 1.94; C6 0.56 -2.45 2.35; H7 0.65 -2.33 3.45; H8 -0.48 -2.76 2.13; Si9 1.73 -3.87 1.79; I10 0.81 -5.85 3.10; I11 3.82 -3.31 3.13; Co(s) 0.10 -0.80 -0.33; Si(s) 0.06 1.47 0.00; Si(s) 2.07 -1.87 -0.10; Co(s) 1.96 -4.06 -0.46; Si(s) 0.03 -5.24 -0.02"}, "run_times": ["a search for a fragment's poses with the learned potential PET-MAD (119 atoms): 1,304 s on 16 vCPUs (AMD EPYC).", "relaxations with a learned potential, and not DFT (119 atoms): 24 s on one shared H100.", "rev-vdW-DF2 relaxation of a slab, 6 runs (108 to 119 atoms): 32 to 229 s each on 16 vCPUs (AMD EPYC).", "rev-vdW-DF2 single point on a slab, with a search for lower electronic states, 4 runs (108 to 119 atoms): 19 to 565 s each on 16 vCPUs (AMD EPYC).", "r²SCAN+rVV10 single point on a slab, with a search for lower electronic states, 2 runs (108 to 119 atoms): 115 to 159 s each on 16 vCPUs (AMD EPYC).", "optB88-vdW single point on a slab, with a search for lower electronic states, 2 runs (108 to 119 atoms): 45 to 56 s each on 16 vCPUs (AMD EPYC).", "RPBE single point on a slab, with a search for lower electronic states, 2 runs (108 to 119 atoms): 34 to 57 s each on 16 vCPUs (AMD EPYC).", "rev-vdW-DF2 force constants of an adsorbate by finite differences in the DFT code, 2 runs (119 atoms): 475 to 534 s each on 16 vCPUs (AMD EPYC)."]}